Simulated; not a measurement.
{"formula": "Sc2Fe3Ir", "space_group": "P6_3/mmc", "property": "relaxed structure and formation energy", "method": {"name": "r²SCAN", "program": "dft", "known_error": "On magnetic metals in our tests, it missed measured formation enthalpies by 0.08 eV per atom and volumes by 2% on average. Its competing phases and elements may have used any of our builds. Put on one zero, their energies agreed within 0.13 meV per atom in nine of ten, but about one magnetic run in fifty ended in another state."}, "notes": ["A learned potential took the relaxation's first steps, and DFT finished it. No distortion of lower symmetry was looked for, except any that an order of spins or orbitals brings, so the crystal may be unstable against one.", "The values with spin–orbit coupling rest on a further run, with no atom moved and the spins started along c. All the others leave it out.", "The hull is built from a list of measured and predicted phases of these elements, in the same method. Most of those were relaxed by a learned potential and then loosely by DFT, which in a few left the potential's cell as it was.", "In our tests the cohesive energies of 22 transition metals missed by 0.4 eV per atom on average, and a compound carries its elements' errors in proportion.", "The states at the Fermi level are averaged over about 0.1 eV.", "The formation energy is relative to hcp Sc (ferromagnetic in r²SCAN, unlike the real metal; the moments lower that metal by about 40 meV per Sc atom), ferromagnetic bcc Fe and fcc Ir.", "r²SCAN puts the magnetic metals Cr, Fe and Co too low in energy beside many of their compounds, so one that has been made can seem unstable, most of all where that element is among its competing phases. In our tests, the formation energies of CoSb, Co₂P, Zr₂Co, HfCo₂, FeGe, FeSi and Cr₃Si lay about 0.1 to 0.2 eV per atom above measured ones, but those of Pt's alloys with Cr or Fe (CrPt₃, FePt, FePt₃ and Fe₃Pt) lay about as far below.", "r²SCAN can give a metal moments that are too large, or that the real one lacks, and can choose the wrong order."], "values": {"formation_energy_eV_per_atom": -0.438, "energy_above_hull_meV_per_atom": 40, "cohesive_energy_eV_per_atom": 5.3, "band_gap_eV": 0.0, "states_at_fermi_level_per_eV_per_atom": 0.55, "unenhanced_sommerfeld_coefficient_mJ_per_K2_per_mol_of_atoms": 1.29, "density_g_per_cm3": 8.19, "volume_Å3_per_atom": 15.19, "magnetic_order": "ferrimagnetic", "kind_of_order_is_decided_in_this_method": true, "net_moment_μB_per_formula_unit": 6.39, "formation_energy_with_spin_orbit_eV_per_atom": -0.44, "band_gap_with_spin_orbit_eV": 0.0, "states_at_fermi_level_with_spin_orbit_per_eV_per_atom": 0.54, "dimensions_of_bonding": 3, "is_polar": false, "nearest_neighbours_Å": {"Fe–Fe": 2.44, "Fe–Ir": 2.57, "Sc–Ir": 2.93}, "neighbours": {"Sc": "3 Ir at 2.93 Å, 9 Fe (6 at 2.96 and 3 at 2.98 Å) and 4 Sc (3 at 3.07 and 1 at 3.17 Å)", "Fe": "4 Fe (2 at 2.44 and 2 at 2.56 Å), 2 Ir at 2.57 Å and 6 Sc (4 at 2.96 and 2 at 2.98 Å) [icosahedron]", "Ir": "6 Fe at 2.57 Å and 6 Sc at 2.93 Å [icosahedron]"}, "lowest_mixture_of_other_formulas": [{"formula": "Sc6Fe23", "space_group": "Fm-3m", "share_of_atoms": 0.439, "formation_energy_eV_per_atom": -0.105, "structure_is_by_analogy": true}, {"formula": "ScIr", "space_group": "Pm-3m", "share_of_atoms": 0.333, "formation_energy_eV_per_atom": -1.122, "structure_is_from": "the Materials Project"}, {"formula": "ScFe2", "space_group": "Fd-3m", "share_of_atoms": 0.227, "formation_energy_eV_per_atom": -0.164, "structure_is_from": "the Materials Project"}], "energy_above_that_mixture_meV_per_atom": 20}, "structure": {"cell": {"a": 4.995, "c": 8.436}, "sites": [["Sc", "4f", "1/3", "2/3", 0.062], ["Fe", "6h", 0.8294, 0.6588, 0.25], ["Ir", "2a", 0, 0, 0]], "relaxed_in": "r²SCAN", "before_relaxation": {"source": "a calculated one from the Alexandria database", "space_group": "P6_3/mmc", "cell": {"a": 4.938, "c": 8.439}, "sites": [["Sc", "4f", "1/3", "2/3", 0.0642], ["Fe", "6h", 0.8289, 0.6578, 0.25], ["Ir", "2a", 0, 0, 0]]}}, "notes_on_the_results": {"notes": ["The crystal lies 40 meV per atom above another structure of this formula, one from Alexandria in space group R-3m. That structure has a formation energy of −0.478 eV per atom and 15.3 Å³ per atom, and is listed with 6 atoms in its primitive cell. On its own mesh of k-points, that structure's gap is zero in r²SCAN."]}, "run_times": {"relaxation_and_ground_state": ["The learned potential PET-OMat, first guess at the structure, which DFT may not use (12 atoms): 12 s on 4 vCPUs (AMD EPYC).", "r²SCAN single point (12 atoms, 75 k-points, spin-polarised): 24 s on 4 vCPUs (Intel Xeon).", "r²SCAN relaxation, 3 runs (spin-polarised): from 31 s (12 atoms, 320 k-points, 7 steps) to 77 s (24 atoms, 108 k-points, 6 steps) on 16 vCPUs (Intel Xeon), summing to 3.0 min.", "r²SCAN single point, 6 runs (12 atoms, light settings): from 14 s (245 k-points) to 29 s (245 k-points, spin-polarised) on 4 vCPUs (Intel Xeon), summing to 2.4 min.", "r²SCAN single point, 9 runs (spin-polarised): from 9 s (12 atoms, 600 k-points) to 55 s (24 atoms, 300 k-points) on 16 vCPUs, summing to 4.3 min.", "r²SCAN single point with band energies (12 atoms, 600 k-points, bands at 125 k-points, spin-polarised): 16 s on 16 vCPUs (AMD EPYC).", "r²SCAN single point with density of states (12 atoms, 144 k-points, 1,152-point k-mesh for the density of states, spin-polarised): 10 s on 16 vCPUs (AMD EPYC).", "r²SCAN+SOC single point with density of states (12 atoms, 144 k-points, 1,152-point k-mesh for the density of states): 85 s on 16 vCPUs (Intel Xeon).", "Together these used 2.6 vCPU-hours."]}}